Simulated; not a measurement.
{"series": "Co(tmeda)* → Co(CH3N(CH2)CH2CH2N(CH3)CH3)* + H* (tmeda is tetramethylethylenediamine, C6H16N2) on CoAl(110)", "what_changes": "the layer that covers the face", "about": "These values are gathered from the members' own records, and the series may have further members that aren't given here. A pair of members is compared in the methods that have both. The methods disagree on it if two put it in opposite orders, each by more than any stated margin, and it's otherwise too close to tell if one is within that margin. Signs are counted likewise. A percentage is null where the mean size is within the margin. Agreement between methods doesn't show that they're right.", "quantities": [{"quantity": "the top above the reactants, in eV", "methods_and_checks": ["Plane-wave PAW DFT. rev-vdW-DF2 made the structures and vibrations, from starts that learned potentials proposed, and r²SCAN+rVV10, optB88-vdW and RPBE are single points on those structures. optB88-vdW is close kin to rev-vdW-DF2, so their agreement shows little. RPBE has no dispersion, so it binds large fragments too weakly, to the slab and to each other. A star marks what is adsorbed. Energies are electronic, with no zero-point energy unless they say so. PET-MAD ran with D3 dispersion. A covered cell keeps its whole layer, and no barrier to getting through that is counted. Against 15 barriers of small molecules on Ru, Rh, Ir and NiAl, derived from measurements (three are those of functionals that match molecular beams, one of them RPBE), the mean absolute error was 0.41 eV (46% of the mean size) in rev-vdW-DF2, 0.50 (55%) in r²SCAN+rVV10, 0.35 (39%) in optB88-vdW and 0.16 (18%) in RPBE. On average rev-vdW-DF2 put the 7 from the gas 0.56 eV (77%) too low, the 5 splittings on the surface 0.29 eV (31%) too low and the 3 recombinations 0.28 eV (22%) too high. In rev-vdW-DF2, 29 differences between them of over 0.2 eV (0.87 on average) were 58% off, and 86% had the right sign. So rev-vdW-DF2 missed our pass mark (0.2 eV and 25%, with differences under 50% off and 85% right in sign). RPBE met it. Trends between faces are barely tested. No measured case had a halogen, a precursor or a large ligand, or was on Mo or a silicide. That check is of clean faces. Among spectators only two values were checked, water's binding among O on Ru and CO's barrier to burning among O on Rh (with 0.44 of a layer, against the measured 0.5), and the mean absolute error was 0.18 eV (20% of the mean size) in rev-vdW-DF2, 0.33 (37%) in r²SCAN+rVV10, 0.18 (21%) in optB88-vdW and 0.27 (30%) in RPBE. These are too few for a pass."], "members": [{"member": "none", "rev-vdW-DF2": 0.91, "r²SCAN+rVV10": 0.87, "optB88-vdW": 1.02, "RPBE": 1.17}, {"member": "AlCl*, 5 in the cell, or 5.5 a nm²", "note": "Its own record lists doubts.", "rev-vdW-DF2": 0.92, "r²SCAN+rVV10": 0.82, "optB88-vdW": 1.06, "RPBE": 1.64}], "agreement": {"margin": 0.05, "all methods but RPBE": {"on_each_member's_sign": {"agree": 2, "disagree": 0}, "on_each_pair's_order": {"agree": 0, "disagree": 0, "too_close_to_tell": 1}}, "all methods": {"on_each_member's_sign": {"agree": 2, "disagree": 0}, "on_each_pair's_order": {"agree": 0, "disagree": 0, "too_close_to_tell": 1}}, "r²SCAN+rVV10 against rev-vdW-DF2": {"on_each_member's_sign": {"agree": 2, "disagree": 0}, "on_each_pair's_order": {"agree": 0, "disagree": 0, "too_close_to_tell": 1}, "mean_difference": -0.07, "mean_absolute_difference_as_percent_of_the_mean_size": 7.7, "mean_absolute_difference_in_changes_between_members_as_percent_of_their_mean_size": null}, "optB88-vdW against rev-vdW-DF2": {"on_each_member's_sign": {"agree": 2, "disagree": 0}, "on_each_pair's_order": {"agree": 0, "disagree": 0, "too_close_to_tell": 1}, "mean_difference": 0.125, "mean_absolute_difference_as_percent_of_the_mean_size": 13.7, "mean_absolute_difference_in_changes_between_members_as_percent_of_their_mean_size": null}, "RPBE against rev-vdW-DF2": {"on_each_member's_sign": {"agree": 2, "disagree": 0}, "on_each_pair's_order": {"agree": 0, "disagree": 0, "too_close_to_tell": 1}, "mean_difference": 0.49, "mean_absolute_difference_as_percent_of_the_mean_size": 53.6, "mean_absolute_difference_in_changes_between_members_as_percent_of_their_mean_size": null}}}]}